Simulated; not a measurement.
{"formula": "Sc2CoSi2", "space_group": "Pbam", "property": "magnetic ground state among collinear orders", "method": {"name": "r²SCAN", "program": "dft", "known_error": "On metals of V to Ni other than oxides and halides in our tests, it told rightly whether a magnet has a net moment or is an antiferromagnet in 82 of 96, made strong magnets' net moments 14% too large on average, and gave moments to 13 of 22 that have no magnetic order. Its competing phases and elements may have used any of our builds. Put on one zero, their energies agreed within 0.13 meV per atom in nine of ten, but about one magnetic run in fifty ended in another state."}, "notes": ["The moments are spins alone, and a site's is that within a sphere whose radius is about 0.4 of its atom's shortest bond.", "r²SCAN puts the magnetic metals Cr, Fe and Co too low in energy beside many of their compounds, so one that has been made can seem unstable, most of all where that element is among its competing phases.", "Plain r²SCAN's moments in the antiferromagnetic metals that we tested were about right where the measured ones are large, but 1 to 2 μB too high where those are about 2 μB or less. Plain r²SCAN also gives moments, small or large, to many metals that have no magnetic order."], "caution": "Some of these results are doubtful; see the notes after them.", "structure": {"cell": {"a": 5.952, "b": 6.309, "c": 4.205}, "sites": [["Sc", "4g", 0.208, 0.361, 0], ["Co", "2b", 0, 0, 0.5], ["Si", "4h", 0.1337, 0.645, 0.5]], "relaxed_in": "r²SCAN", "starting_structure": "a calculated one from the Alexandria database"}, "values": {"magnetic_order": "antiferromagnetic", "kind_of_order_is_decided_in_this_method": true, "net_moment_μB_per_formula_unit": 0.0, "site_moments_μB": {"Co": [0.72, -0.72]}, "list_of_orders": [{"order": "spins opposed in none of the Co–Co pairs at 4.13 Å, all at 4.40 Å and none at 6.22 Å (1.1 μB on Co)", "energy_meV_per_magnetic_atom": -15.2}, {"order": "spins opposed in none of the Co–Co pairs at 4.13 Å, half at 4.40 Å and half at 6.22 Å (1.1 μB on Co)", "energy_meV_per_magnetic_atom": -6.0}, {"order": "spins opposed in none of the Co–Co pairs at 4.13 Å, half at 4.40 Å and all at 6.22 Å (1.1 μB on Co)", "energy_meV_per_magnetic_atom": -3.5}, {"order": "parallel spins (1.0 μB on Co)", "energy_meV_per_magnetic_atom": 0}, {"order": "spins opposed in all of the Co–Co pairs at 4.13 Å, none at 4.40 Å and none at 6.22 Å (0.9 μB on Co)", "energy_meV_per_magnetic_atom": 36}, {"order": "the ground state's order (spins opposed in all of the Co–Co pairs at 4.13 Å, half at 4.40 Å and half at 6.22 Å)", "energy_meV_per_magnetic_atom": 49}]}, "ground_state": {"method": "r²SCAN", "program": "dft", "energy_above_hull_meV_per_atom": 94}, "notes_on_the_results": {"notes": ["By their coarse meshes of k-points, the list's energies can be several meV off.", "The crystal's relaxation began in space group P4/mbm with 10 atoms in the primitive cell, and didn't keep that symmetry.", "Another structure of this formula, one from the Materials Project in space group C2/m, lies 91 meV per atom below the crystal.", "Spins are opposed in all of the Co–Co pairs at 4.21 Å and in half at 4.34 Å. The spins form (101) layers 1.7 Å apart, two up and two down.", "This is the lowest state found from nine collinear starts. The list's distances and energies, per Co, are from rougher runs with fewer k-points, on the structure relaxed from parallel spins. With the two compared states relaxed and with the full k-points, this state lies 26 meV per Co below parallel spins. The order that is lowest in the list ends 11.9 meV per Co above this one. The list leaves out further states, from +51 up.", "This order ends lower than in the list, after a relaxation that strains the crystal by up to 4.4% and shifts atoms by up to 0.31 Å."]}}